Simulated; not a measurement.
{"formula": "Ir2MoAl", "space_group": "P4/mmm", "property": "optical response and colour of a metal", "method": {"name": "r²SCAN", "program": "dft", "known_error": "In our tests on 21 metals, its reflectance near 633 nm missed the measured one by 4 percentage points in the median, but by 19 to 28 in copper, TiN and AuAl₂, and in an earlier test by 38 in VN."}, "notes": ["The spectrum is that of independent particles, without local fields or spin–orbit coupling. The free electrons' damping isn't calculated, but taken as 0.1 eV. The transitions between bands are smeared by 0.1 eV, and their lifetimes, which would smooth peaks and dips, are left out.", "A reflectance is a flat surface's at normal incidence, and the colour is that of its mirror reflection in daylight. They and ε are means over polarisations. The film is free-standing and has that mean ε, and the sunlight is AM1.5G. The sphere is far smaller than the wavelength, and a value for a range is a mean over photon energy.", "The lowest plasmon is taken as the first energy at which ε₁ rises through zero with an ε₂ under 2, or under 5 if that zero is sharp."], "structure": {"cell": {"a": 2.837, "c": 7.002}, "sites": [["Ir", "2g", 0, 0, 0.268], ["Mo", "1c", 0.5, 0.5, 0], ["Al", "1d", 0.5, 0.5, 0.5]], "relaxed_in": "r²SCAN", "starting_structure": "a calculated one from the Alexandria database"}, "values": {"unscreened_plasma_energy_of_free_electrons_eV": 5.81, "least_unscreened_plasma_energy_over_polarisations_eV": 5.68, "polarisation_of_plasmon_and_onset": "none, as they are those of the mean ε", "lowest_plasmon_eV": null, "interband_onset_eV": null, "reflectance_percent": {"450 nm": 56, "550 nm": 63, "633 nm": 60, "650 nm": 58}, "permittivity_at_633_nm": {"ε1": 17, "ε2": 38}, "interband_ε2": {"0.5 eV": 21, "0.75 eV": 18, "1 eV": 22, "1.25 eV": 22, "1.5 eV": 22, "2 eV": 39, "3 eV": 20, "5 eV": 10}, "colour_CIELAB": {"L*": 83, "a*": -4, "b*": 5, "C*": 6}, "sunlight_absorbed_by_an_opaque_piece_percent": 41, "daylight_through_a_10_nm_film_percent": 11, "width_of_hyperbolic_range_eV": 0.0, "absorption_of_a_small_sphere_in_water_um2_per_um3": {"400 to 700 nm": 9.3, "700 to 1350 nm": 4.5}, "mean_interband_ε2_from_800_to_2500_nm": 21}, "ground_state": {"method": "r²SCAN", "program": "dft", "energy_above_hull_meV_per_atom": 11, "magnetic_order": "none"}, "notes_on_the_results": {"notes": ["The free electrons' plasma energy is 5.81 eV (5.9 across c and 5.7 along c). The mean ε₁ first rises through zero at 1.00 eV, but with an ε₂ of 25 that is too damped to count as a plasmon. The mean ε has no plasmon up to 24 eV.", "Up to 8 eV, the mean ε₂ of the transitions between bands has local peaks of 40 at 2.1 eV and 22 at 3.7 eV. It is already over 1 at 0.3 eV, the lowest energy that is looked at, so no onset is given.", "At 633 nm, depending on the polarisation, it reflects 58% across c and 62% along c, a contrast of 4 points.", "Between 0.5 and 5 eV, a small sphere of it in water absorbs with its most prominent peak at 1.28 eV, where its cross-section for each volume is 5.0 μm² per μm³ and ε is 5.0 + 20i for the polarisation that absorbs most. By 5 eV that cross-section has risen further, to 48. The sphere's plasmon needs ε₁ near −3.5 and a small ε₂.", "From 3.64 eV to 4.04 eV, ε₁ is negative for one polarisation and positive for another, and that is the widest of several such stretches. But to count as hyperbolic it has to be larger in size than ε₂ in both, and no such range is 0.05 eV wide. Within that stretch it comes nearest at 3.80 eV, where ε is −3.9 + 22i across c and 3.5 + 19i along c."]}, "run_times": {"this_property": ["r²SCAN single point with independent-particle optics (4 atoms, 1,014 k-points, 507-point k-mesh for the optics, 60 bands, k·p interpolation between the k-points): 36 s on 4 vCPUs (AMD EPYC)."]}}